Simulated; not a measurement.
{"formula": "La4MgGa2", "space_group": "R-3m", "property": "relaxed structure and formation energy", "method": {"name": "r²SCAN", "program": "dft", "known_error": "On alloys and other crystals with few anions or none in our tests, it missed measured formation enthalpies by 0.05 eV per atom and volumes by 1.5% on average. Its competing phases and elements may have used any of our builds. Put on one zero, their energies agreed within 0.13 meV per atom in nine of ten, but about one magnetic run in fifty ended in another state."}, "notes": ["A learned potential took the relaxation's first steps, and DFT finished it. No distortion of lower symmetry was looked for, except any that an order of spins or orbitals brings, so the crystal may be unstable against one.", "The hull is built from a list of measured and predicted phases of these elements, in the same method. Most of those were relaxed by a learned potential and then loosely by DFT, which in a few left the potential's cell as it was.", "The states at the Fermi level are averaged over about 0.1 eV.", "A label such as La1 counts that element's sites, in the structure's order.", "The formation energy is relative to double hcp La, hcp Mg and α-Ga.", "Our list of phases has no other structure of this formula, so none was compared."], "structure": {"cell": {"a": 5.312, "c": 25.687}, "sites": [["La", "6c", 0, 0, 0.1348], ["La", "6c", 0, 0, 0.3862], ["Mg", "3a", 0, 0, 0], ["Ga", "6c", 0, 0, 0.2578]], "relaxed_in": "r²SCAN", "before_relaxation": {"source": "a calculated one from the Alexandria database", "space_group": "R-3m", "cell": {"a": 5.318, "c": 25.604}, "sites": [["La", "6c", 0, 0, 0.1339], ["La", "6c", 0, 0, 0.3857], ["Mg", "3a", 0, 0, 0], ["Ga", "6c", 0, 0, 0.2576]]}}, "values": {"formation_energy_eV_per_atom": -0.395, "energy_above_hull_meV_per_atom": 63, "cohesive_energy_eV_per_atom": 3.7, "band_gap_eV": 0.0, "states_at_fermi_level_per_eV_per_atom": 0.94, "unenhanced_sommerfeld_coefficient_mJ_per_K2_per_mol_of_atoms": 2.21, "density_g_per_cm3": 5.71, "volume_Å3_per_atom": 29.89, "magnetic_order": "none", "dimensions_of_bonding": 3, "is_polar": false, "nearest_neighbours_Å": {"La–Ga": 3.12, "La–Mg": 3.35}, "neighbours": {"La1": "4 Ga (1 at 3.16 and 3 at 3.42 Å), 1 Mg at 3.46 Å and 6 La (3 at 3.48 and 3 at 3.72 Å)", "La2": "4 Ga (3 at 3.12 and 1 at 3.30 Å), 3 Mg at 3.35 Å and 3 La at 3.72 Å", "Mg": "8 La (6 at 3.35 and 2 at 3.46 Å)", "Ga": "8 La at 3.12 to 3.42 Å"}, "shortest_distances_of_other_pairs_Å": {"Mg–Ga": 3.63}, "lowest_mixture_of_other_formulas": [{"formula": "La5Ga3", "space_group": "P4/ncc", "share_of_atoms": 0.762, "formation_energy_eV_per_atom": -0.557, "structure_is_from": "the Materials Project"}, {"formula": "LaMg2", "space_group": "Fd-3m", "share_of_atoms": 0.143, "formation_energy_eV_per_atom": -0.15, "structure_is_from": "the Materials Project"}, {"formula": "LaMg", "space_group": "Pm-3m", "share_of_atoms": 0.095, "formation_energy_eV_per_atom": -0.125, "structure_is_from": "the Materials Project"}], "energy_above_that_mixture_meV_per_atom": 63}, "notes_on_the_results": {"notes": ["No lower state came from starting with parallel or opposed spins. The first, coarse run had moments, which died in the relaxation."]}, "run_times": {"relaxation_and_ground_state": ["The learned potential PET-MAD, first guess at the structure, which DFT may not use (7 atoms): 9 s on 4 vCPUs (AMD EPYC).", "r²SCAN single point, 13 runs: from 5 s (7 atoms, 196 k-points, light settings) to 37 s (14 atoms, 98 k-points, spin-polarised, light settings) on 4 vCPUs (AMD EPYC), summing to 4.5 min.", "r²SCAN single point, 4 runs (14 atoms, 100 k-points, spin-polarised, light settings): 15 to 22 s each on 16 vCPUs (AMD EPYC), summing to 73 s.", "r²SCAN relaxation, 2 runs (7 atoms, 196 k-points, spin-polarised): 14 s (5 steps) and 25 s (6 steps) on 16 vCPUs (AMD EPYC).", "r²SCAN single point with band energies (7 atoms, 256 k-points, bands at 150 k-points): 9 s on 16 vCPUs (AMD EPYC).", "Together these used 51 vCPU-minutes."]}}